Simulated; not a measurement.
{"formula": "Ti6Sn2C", "space_group": "Fm-3m", "property": "optical response and colour of a metal", "method": {"name": "r²SCAN", "program": "dft", "known_error": "In our tests on 21 metals, its reflectance near 633 nm missed the measured one by 4 percentage points in the median, but by 19 to 28 in copper, TiN and AuAl₂, and in an earlier test by 38 in VN."}, "notes": ["The spectrum is that of independent particles, without local fields or spin–orbit coupling. The free electrons' damping isn't calculated, but taken as 0.1 eV. The transitions between bands are smeared by 0.1 eV, and their lifetimes, which would smooth peaks and dips, are left out.", "A reflectance is a flat surface's at normal incidence, and the colour is that of its mirror reflection in daylight. They and ε are means over polarisations. The film is free-standing and has that mean ε, and the sunlight is AM1.5G. The sphere is far smaller than the wavelength, and a value for a range is a mean over photon energy. The dip is the lowest clear local minimum from 390 to 750 nm, and its place is only rough.", "The lowest plasmon is taken as the first energy at which ε₁ rises through zero with an ε₂ under 2, or under 5 if that zero is sharp. The strongest peak of energy loss can lie far higher. Over 8 eV ε₁ often grazes zero, so the plasmon can be many eV wide, and another zero could have counted. Its energy hasn't been tested against measurement."], "caution": "The crystal's structure or ground state is in some doubt; see the notes after the results.", "values": {"unscreened_plasma_energy_of_free_electrons_eV": 1.47, "lowest_plasmon_eV": 17.5, "interband_onset_eV": null, "reflectance_percent": {"450 nm": 44, "550 nm": 52, "633 nm": 46, "650 nm": 46}, "permittivity_at_633_nm": {"ε1": 8.0, "ε2": 17}, "dip_in_reflectance": {"wavelength_nm": 410, "reflectance_percent": 40}, "interband_ε2": {"0.5 eV": 118, "0.75 eV": 29, "1 eV": 30, "1.25 eV": 22, "1.5 eV": 22, "2 eV": 18, "3 eV": 11, "5 eV": 9.1}, "colour_CIELAB": {"L*": 77, "a*": -7, "b*": 6, "C*": 9}, "sunlight_absorbed_by_an_opaque_piece_percent": 48, "daylight_through_a_10_nm_film_percent": 22, "absorption_of_a_small_sphere_in_water_um2_per_um3": {"400 to 700 nm": 14, "700 to 1350 nm": 5.7}, "mean_interband_ε2_from_800_to_2500_nm": 37}, "structure": {"cell": {"a": 8.368}, "sites": [["Ti", "24e", 0.256, 0, 0], ["Sn", "8c", 0.25, 0.25, 0.25], ["C", "4a", 0, 0, 0]], "relaxed_in": "r²SCAN", "starting_structure": "a calculated one from the Alexandria database"}, "ground_state": {"method": "r²SCAN", "program": "dft", "energy_above_hull_meV_per_atom": 28, "magnetic_order": "none"}, "notes_on_the_results": {"notes": ["The mean ε₁ first rises through zero at 0.84 eV, but with an ε₂ of 25 that is too damped to count as a plasmon. The lowest zero that is sharp, or has little loss, is the plasmon at 17.50 eV.", "Up to 8 eV, the mean ε₂ of the transitions between bands has local peaks of 124 at 0.4 eV, 22 at 2.2 eV, 15 at 3.6 eV and 15 at 6.1 eV. It is already over 1 at 0.3 eV, the lowest energy that is looked at, so no onset is given. A clear window, in which it stays under 1 just above the plasmon, is looked for only where the plasmon lies under 5 eV.", "The absorption of a small sphere of it in water has no strong, clear peak between 0.5 and 5 eV, but rises to 58 μm² per μm³ by 5 eV. The sphere's plasmon needs ε₁ near −3.5 and a small ε₂.", "The remaining notes are on the crystal's structure and ground state.", "Another structure of this formula, one built by analogy with a form of Ti₆Sn₂N, in space group P-3m1, lies 21 meV per atom below the crystal."]}, "run_times": {"this_property": ["r²SCAN single point with independent-particle optics (9 atoms, 432 k-points, 128 bands, k·p interpolation between the k-points): 34 s on 4 vCPUs (AMD EPYC)."]}}